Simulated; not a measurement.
{"formula": "Pb4Fe3O8Br", "space_group": "P4/mmm", "property": "Bader charges", "method": {"name": "r²SCAN+U (U = 2.5 eV on Fe), with Bader's analysis of the density", "program": "our DFT code", "known_error": "In our tests on over 100 crystals, our DFT code's and VASP's mean charges of an element differed by 0.01 e in the median, and by about 0.3 e at most, in perchlorates, where our DFT code's match a calculation with all the electrons."}, "notes": ["Sites are numbered by element in the order of the structure's list, and are given only where an element's atoms differ by 0.05 e or more.", "A Bader charge is not an oxidation state: in a salt it's usually smaller, and in an alloy it also counts how the atoms share the space.", "Our own script averages the atoms' charges, and gives any maximum of the density on a bond between two like atoms of a non-metal or metalloid to those atoms.", "The values leave out spin–orbit coupling.", "The remaining notes are on the crystal's structure and ground state.", "In our tests on oxides, the gap in r²SCAN with a U missed measured ones by 0.5 eV on average, and was about as often too wide as too narrow.", "With spin–orbit coupling a gap in r²SCAN+U is usually too narrow, so it needn't be nearer the real one than the gap without.", "r²SCAN+U can choose the wrong magnetic order, or give one to a crystal that really has none."], "caution": "The crystal's structure or ground state is in some doubt; see the notes after the results.", "values": {"mean_charges_e": {"Pb": 1.36, "Fe": 1.86, "O": -1.29, "Br": -0.72}, "charges_of_unlike_sites_e": {"Pb1": 1.4, "Pb2": 1.32, "Fe1": 1.91, "Fe2": 1.83}, "mean_basin_volumes_Å3": {"Pb": 21.1, "Fe": 8.2, "O": 12.6, "Br": 32.6}}, "structure": {"cell": {"a": 3.933, "c": 15.661}, "sites": [["Pb", "2g", 0, 0, 0.1131], ["Pb", "2g", 0, 0, 0.3704], ["Fe", "1c", 0.5, 0.5, 0], ["Fe", "2h", 0.5, 0.5, 0.2499], ["O", "2f", 0, 0.5, 0], ["O", "2h", 0.5, 0.5, 0.1311], ["O", "4i", 0, 0.5, 0.2811], ["Br", "1d", 0.5, 0.5, 0.5]], "relaxed_in": "r²SCAN+U (U = 2.5 eV on Fe)", "starting_structure": "a calculated one from the Materials Cloud three-dimensional crystals database, as copied in the data set Massive Atomic Diversity"}, "ground_state": {"method": "r²SCAN+U", "program": "our DFT code", "energy_above_hull_meV_per_atom": 22, "magnetic_order": "antiferromagnetic"}, "notes_on_the_results": {"notes": ["The remaining notes are on the crystal's structure and ground state.", "In rougher runs, whose k-points may differ, another magnetic order has nearly the lowest one's energy, and a gap in r²SCAN+U that is about 0.3 eV narrower.", "The ground state's band edges weren't searched for again with spin–orbit coupling, so its gap with that may be too wide."]}, "run_times": {"this_property": ["Our DFT code, r²SCAN+U single point with Bader charges (32 atoms, 100 k-points, spin-polarised): 74 s on 16 vCPUs (AMD EPYC)."]}}